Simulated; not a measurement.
{"formula": "TaNiIr", "space_group": "Cmcm", "property": "Bader charges", "method": {"name": "r²SCAN, with Bader's analysis of the density", "program": "our DFT code", "known_error": "In our tests on over 100 crystals, our DFT code's and VASP's mean charges of an element differed by 0.01 e in the median, and by about 0.3 e at most, in perchlorates, where our DFT code's match a calculation with all the electrons."}, "notes": ["A Bader charge is not an oxidation state: in a salt it's usually smaller, and in an alloy it also counts how the atoms share the space.", "Our own script averages the atoms' charges, and gives any maximum of the density on a bond between two like atoms of a non-metal or metalloid to those atoms.", "Electrons between the atoms, as in an electride, count as an atom's unless the density has a maximum there.", "The values leave out spin–orbit coupling."], "values": {"mean_charges_e": {"Ta": 1.61, "Ni": -0.11, "Ir": -1.5}, "mean_basin_volumes_Å3": {"Ta": 12.9, "Ni": 11.7, "Ir": 19.5}}, "structure": {"cell": {"a": 4.196, "b": 8.645, "c": 4.864}, "sites": [["Ta", "4c", 0, 0.2817, 0.25], ["Ni", "4a", 0, 0, 0], ["Ir", "4c", 0, 0.5992, 0.25]], "relaxed_in": "r²SCAN", "starting_structure": "a calculated one from the Alexandria database"}, "ground_state": {"method": "r²SCAN", "program": "our DFT code", "energy_above_hull_meV_per_atom": 40, "magnetic_order": "none"}, "run_times": {"this_property": ["Our DFT code, r²SCAN single point with Bader charges (6 atoms, 960 k-points): 49 s on 4 vCPUs (Intel Xeon)."]}}